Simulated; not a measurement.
{"series": "Loss of a proton from La(III) with 2 × L, at a net charge of +1", "what_changes": "the ligand L", "about": "These values are gathered from the members' own records, and the series may have further members that aren't given here. A pair of members is compared in the methods that have both. The methods disagree on it if two put it in opposite orders, each by more than any stated margin, and it's otherwise too close to tell if one is within that margin. Signs are counted likewise. A percentage is null where the mean size is within the margin. Agreement between methods doesn't show that they're right.", "quantities": [{"quantity": "pKa, with 12 outer waters", "methods_and_checks": ["Single points in def2-TZVPD and SMD water, with any CCSD(T) in a local approximation (DLPNO) and near its basis limit, on B3LYP-D4's structures and vibrations of the lowest forms that a learned potential proposed, at 25 °C. Any CCSD(T) has ωB97M-V's outer waters. All methods share their arrangements, which scatter by about 6 kJ/mol a solute, so small differences between members may be chance. Against 183 pKa values of complexes and oxoacids that were measured, or follow from measured constants, ωB97M-V's values with 12 outer waters were 1.6 powers of ten off on average (26% of their mean size), with a mean error of −0.3. The other methods' average misses were: PBE0-D3(BJ) 2.2, r²SCAN-D4 2.6, CCSD(T) 2.1 (on 81). Between like-charged cases that differ only in the ion or the ligand, the 1548 changes were off by 55% of their measured mean size, and 90% of the 1221 of a power of ten or more had the right sign. Within one oxidation state, the 563 changes were off by 80% of their measured mean size, and 85% of the 362 of a power of ten or more had the right sign. The check of ωB97M-V, whose marks were 2 powers of ten, 50% and 85%, was missed. "], "members": [{"member": "chloride", "note": "[LaCl₂(H₂O)₇]⁺ ⇌ [LaCl₂(OH)(H₂O)₄] + 2 H₂O + H⁺. Its record lists a doubt.", "ωB97M-V": 10.4, "PBE0-D3(BJ)": 6.4, "r²SCAN-D4": 7.7}, {"member": "fluoride", "note": "[LaF₂(H₂O)₆]⁺ ⇌ [LaF₂(OH)(H₂O)₄] + H₂O + H⁺.", "ωB97M-V": 12.3, "PBE0-D3(BJ)": 10.1, "r²SCAN-D4": 10.3}, {"member": "peroxide", "note": "[La(HO₂)₂(H₂O)₅]⁺ ⇌ [La(HO₂)₂(OH)(H₂O)₃] + H₂O + H⁺.", "ωB97M-V": 12.6, "PBE0-D3(BJ)": 9.3, "r²SCAN-D4": 10.2}], "agreement": {"margin": 0.5, "all methods": {"on_each_member's_sign": {"agree": 3, "disagree": 0}, "on_each_pair's_order": {"agree": 2, "disagree": 0, "too_close_to_tell": 1}}, "PBE0-D3(BJ) against ωB97M-V": {"on_each_member's_sign": {"agree": 3, "disagree": 0}, "on_each_pair's_order": {"agree": 2, "disagree": 0, "too_close_to_tell": 1}, "mean_difference": -3.17, "mean_absolute_difference_as_percent_of_the_mean_size": 26.9, "mean_absolute_difference_in_changes_between_members_as_percent_of_their_mean_size": 81.8}, "r²SCAN-D4 against ωB97M-V": {"on_each_member's_sign": {"agree": 3, "disagree": 0}, "on_each_pair's_order": {"agree": 2, "disagree": 0, "too_close_to_tell": 1}, "mean_difference": -2.37, "mean_absolute_difference_as_percent_of_the_mean_size": 20.1, "mean_absolute_difference_in_changes_between_members_as_percent_of_their_mean_size": 31.8}}}, {"quantity": "pKa, with no outer waters", "methods_and_checks": ["Single points in def2-TZVPD and SMD water, with any CCSD(T) in a local approximation (DLPNO) and near its basis limit, on B3LYP-D4's structures and vibrations of the lowest forms that a learned potential proposed, at 25 °C. Each species' form was chosen by ωB97M-V, allowing for outer waters, and so needn't be its lowest without them, or in another method. Against 184 pKa values of complexes and oxoacids that were measured, or follow from measured constants, ωB97M-V's values with no outer waters were 3.7 powers of ten off on average (61% of their mean size), with a mean error of −1.6. The other methods' average misses were: PBE0-D3(BJ) 3.7, r²SCAN-D4 3.6, LC-ωPBE-D3(BJ) 3.8, CCSD(T) 4.3 (on 98). Between like-charged cases that differ only in the ion or the ligand, the 1583 changes were off by 91% of their measured mean size, and 87% of the 1256 of a power of ten or more had the right sign. Within one oxidation state, the 564 changes were off by 118% of their measured mean size, and 85% of the 363 of a power of ten or more had the right sign. The check of ωB97M-V, whose marks were 2 powers of ten, 50% and 85%, was missed. "], "members": [{"member": "chloride", "note": "[LaCl₂(H₂O)₇]⁺ ⇌ [LaCl₂(OH)(H₂O)₄] + 2 H₂O + H⁺. Its record lists a doubt.", "ωB97M-V": 11.3, "PBE0-D3(BJ)": 12.9, "r²SCAN-D4": 13.0, "LC-ωPBE-D3(BJ)": 12.8}, {"member": "fluoride", "note": "[LaF₂(H₂O)₆]⁺ ⇌ [LaF₂(OH)(H₂O)₅] + H⁺.", "ωB97M-V": 15.8, "PBE0-D3(BJ)": 17.1, "r²SCAN-D4": 15.9, "LC-ωPBE-D3(BJ)": 18.2}, {"member": "peroxide", "note": "[La(HO₂)₂(H₂O)₅]⁺ ⇌ [La(HO₂)₂(OH)(H₂O)₃] + H₂O + H⁺.", "ωB97M-V": 13.0, "PBE0-D3(BJ)": 13.9, "r²SCAN-D4": 13.8, "LC-ωPBE-D3(BJ)": 14.7}], "agreement": {"margin": 0.5, "all methods": {"on_each_member's_sign": {"agree": 3, "disagree": 0}, "on_each_pair's_order": {"agree": 3, "disagree": 0}}, "PBE0-D3(BJ) against ωB97M-V": {"on_each_member's_sign": {"agree": 3, "disagree": 0}, "on_each_pair's_order": {"agree": 3, "disagree": 0}, "mean_difference": 1.27, "mean_absolute_difference_as_percent_of_the_mean_size": 9.5, "mean_absolute_difference_in_changes_between_members_as_percent_of_their_mean_size": 15.6}, "r²SCAN-D4 against ωB97M-V": {"on_each_member's_sign": {"agree": 3, "disagree": 0}, "on_each_pair's_order": {"agree": 3, "disagree": 0}, "mean_difference": 0.867, "mean_absolute_difference_as_percent_of_the_mean_size": 6.5, "mean_absolute_difference_in_changes_between_members_as_percent_of_their_mean_size": 35.6}, "LC-ωPBE-D3(BJ) against ωB97M-V": {"on_each_member's_sign": {"agree": 3, "disagree": 0}, "on_each_pair's_order": {"agree": 3, "disagree": 0}, "mean_difference": 1.87, "mean_absolute_difference_as_percent_of_the_mean_size": 14.0, "mean_absolute_difference_in_changes_between_members_as_percent_of_their_mean_size": 20.0}}}]}